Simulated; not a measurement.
{"material": "Zr on GaP(001)", "family": "semiconductors under one contact", "design": {"semiconductor": "GaP", "face": "(001)", "contact": "Zr"}, "name": "Zr on GaP(001)", "semiconductor": "GaP", "semiconductor_face": "(001)", "contact": "Zr", "contact_structure": "hcp", "contact_space_group": "P6_3/mmc", "spin": "none, so any magnetic order is left out", "terminating_element": null, "segregated_element": null, "method": "Periodic cells of alternating semiconductor and contact, each with two interfaces and its own orientation of the contact, which takes the strain. The learned potential PET-MAD chose each cell's endings and arrangement. Our DFT code then relaxed all but the semiconductor's middle in r²SCAN (PAW, 480 eV). A barrier joins r²SCAN's Fermi level to the bulk's HSE06 band edges through the electrostatic potential in that middle, with spin–orbit coupling in the valence edge. It and the interface energy are means of the cell's two interfaces. The interface energy is against the bulk semiconductor and the strained contact, whose strain energy is the learned potential's, at the chemical potentials given, which are in the middle of any range that is left free, and against the pure element for any added atoms. That with no reservoir has each cell at the potentials that favour it least, of those that the two crystals allow. A relaxation has settled once its forces are under 0.12 eV/Å and the next step promises under 0.03 eV, or once they are under 0.35 eV/Å and two steps have gained under 0.03 eV.", "check_against_measurements": {"summary": "The calculated electron barriers were compared with 84 published values, for cleanly laid metals and a few silicides on 16 semiconductors, and their difference between two semiconductors under one contact was 0.42 eV off (root mean square), or 0.38 eV without two partly finished cases. Diamond, SiC, GaN and ZnO were then set aside, as their barriers had been 0.6 to 1.2 eV off in separate checks of changing the contact, and on the other eleven it was 0.30 eV off, against 0.58 eV for predicting none, with barriers that were 0.16 eV too low on average, and nearly 0.4 eV on ZnS, ZnTe and CdTe. The difference between two contacts on one III–V crystal was worse than predicting none, and so was that between two nitrides or other such compounds on Si or Ge. On Ge, counting a later comparison, six of the seven contacts that were calculated under 0.35 eV measure 0.49 to 0.60. The ordered alloys, InAs, GaSb, AlSb, AlP, BP, BAs, BeTe, CdSe, the polar faces of CdS, compound contacts on any of these but Si and Ge, hole barriers, interface energies and the effect of changing the face are unchecked.", "properties": {"electron barrier": {"bar": "missed, with an error in a change of 0.42 eV, against a bar of 0.40 and 1.50 for predicting no change, once two partly finished cases are counted", "least_change_taken_as_resolved": "0.45 eV"}}, "failed": {"a barrier's change between two contacts on one III–V crystal": "an error in a change of 0.22 eV, against a bar of 0.40 and 0.17 for predicting no change", "a barrier's change between two nitrides or other such compounds on Si or Ge": "an error in a change of 0.36 eV, against a bar of 0.40 and 0.26 for predicting no change"}}, "notes": ["every interface is clean and at 0 K; the search lets the outer 3 to 4 Å of each crystal mix, which for a reactive metal can take up most or all of the contact, as that may be only 11 Å thick", "the search is short and can miss the lowest arrangement, and the barriers have no image lowering or band bending", "the k-mesh is shifted to leave out the zone's centre, so states at a band's very edge aren't sampled; a negative barrier means that the Fermi level lies in the band, and its size is rough", "VASP supplied the band edges' small steps from the k-mesh to the true extrema, and the spin–orbit shift"], "caution": "Some of these results are doubtful; see the notes after them.", "electron_barrier_eV": 0.87, "hole_barrier_eV": 1.37, "hse06_band_gap_eV": 2.23, "interface_energy_J_per_m2": -1.84, "interface_energy_with_no_reservoir_J_per_m2": -1.51, "values_are": "means over the cells", "cells_without_a_result": 0, "barrier_standard_error_eV": 0.16, "barrier_standard_error_is": "from the difference between a cell's two interfaces", "chemical_potentials_against_the_elements_eV": {"Ga": -0.53, "P": -0.53, "Zr": 0.0}, "cells": [{"contact_face": "(0001)", "contact_strains_percent": [-3.0, -6.7], "area_angstrom2": 74.3, "formula": "Ga40P45Zr59", "electron_barrier_eV": 0.81, "hole_barrier_eV": 1.43, "interface_energy_J_per_m2": -2.03, "rough_electron_barriers_at_the_semiconductors_upper_and_lower_faces_from_the_field_in_its_middle_eV": [0.58, 1.03], "depth_of_the_deepest_atom_whose_bonding_differs_from_the_bulks_angstrom": 4.0, "k_mesh": [6, 2, 1], "largest_force_eV_per_angstrom": 0.099, "relaxation_settled": true, "thickest_mixed_layer_angstrom": 2.8, "contact_atoms": 59, "contact_atoms_over_3.6_angstrom_from_the_semiconductors": 27, "structure_from_the_learned_potential": {"lattice_angstrom": [[3.854, 3.854, 0.0], [-11.561, 7.707, 0.0], [-5.505, 1.712, 39.694]], "species": ["Zr", "Zr", "Zr", "Zr", "Zr", "Zr", "Zr", "Zr", "Zr", "P", "P", "P", "P", "P", "Zr", "Zr", "Zr", "Zr", "Zr", "Ga", "Ga", "Ga", "Ga", "Ga", "P", "P", "P", "P", "P", "Ga", "Ga", "Ga", "Ga", "Ga", "P", "P", "P", "P", "P", "Ga", "Ga", "Ga", "Ga", "Ga", "P", "P", "P", "P", "P", "Ga", "Ga", "Ga", "Ga", "Ga", "P", "P", "P", "P", "P", "Ga", "Ga", "Ga", "Ga", "Ga", "P", "P", "P", "P", "P", "Ga", "Ga", "Ga", "Ga", "Ga", "P", "P", "P", "P", "P", "Ga", "Ga", "Ga", "Ga", "Ga", "P", "P", "P", "P", "P", "Ga", "Ga", "Ga", "Ga", "Ga", "Zr", "Zr", "Zr", "Zr", "Zr", "Zr", "Zr", "Zr", "Zr", "P", "P", "P", "P", "P", "Zr", "Zr", "Zr", "Zr", "Zr", "Zr", "Zr", "Zr", "Zr", "Zr", "Zr", "Zr", "Zr", "Zr", "Zr", "Zr", "Zr", "Zr", "Zr", "Zr", "Zr", "Zr", "Zr", "Zr", "Zr", "Zr", "Zr", "Zr", "Zr", "Zr", "Zr", "Zr", "Zr", "Zr", "Zr", "Zr"], "cartesian_positions_angstrom": [[-9.67, 8.346, -13.164], [-0.308, 2.975, -13.097], [-2.663, 5.119, -13.119], [-7.314, 6.289, -13.029], [-5.369, 3.985, -13.007], [-4.622, 7.447, -13.0], [0.629, 5.86, -12.951], [-6.854, 9.41, -12.969], [2.7, 3.798, -12.923], [-5.115, 5.758, -11.051], [-5.061, 9.615, -11.014], [-1.219, 5.775, -11.022], [-8.872, 9.608, -11.0], [-1.293, 1.846, -10.959], [-3.014, 3.785, -10.202], [-3.025, 7.7, -10.189], [-6.858, 7.723, -10.164], [-10.774, 7.726, -10.195], [0.836, 3.816, -10.133], [-4.642, 5.778, -8.62], [-8.494, 5.767, -8.582], [-0.798, 5.767, -8.591], [-8.475, 9.632, -8.564], [-0.799, 1.911, -8.546], [-9.626, 7.701, -7.628], [-1.912, 7.704, -7.629], [-1.929, 3.849, -7.608], [-5.769, 7.694, -7.606], [1.929, 3.838, -7.596], [-7.668, 11.561, -6.119], [-3.817, 7.71, -6.125], [-7.678, 7.707, -6.12], [0.018, 3.855, -6.114], [-3.831, 3.857, -6.12], [0.0, 1.927, -4.769], [-7.708, 5.781, -4.769], [-7.708, 9.634, -4.769], [0.0, 5.781, -4.769], [-3.854, 5.781, -4.769], [-5.781, 9.634, -3.406], [-1.927, 5.781, -3.406], [-5.781, 5.781, -3.406], [1.927, 1.927, -3.406], [-1.927, 1.927, -3.406], [-9.634, 7.708, -2.044], [-1.927, 7.708, -2.044], [-5.781, 7.708, -2.044], [1.927, 3.854, -2.044], [-1.927, 3.854, -2.044], [-3.854, 7.708, -0.681], [0.0, 3.854, -0.681], [-3.854, 3.854, -0.681], [-7.708, 7.708, -0.681], [3.854, 3.854, -0.681], [-7.708, 5.781, 0.681], [0.0, 5.781, 0.681], [-3.854, 5.781, 0.681], [-7.708, 9.634, 0.681], [0.0, 1.927, 0.681], [-1.927, 5.781, 2.044], [-9.634, 9.634, 2.044], [-1.927, 1.927, 2.044], [-5.781, 5.781, 2.044], [-5.781, 9.634, 2.044], [-1.927, 7.708, 3.406], [1.927, 3.854, 3.406], [-1.927, 3.854, 3.406], [-5.781, 7.708, 3.406], [-9.634, 7.708, 3.406], [0.0, 3.854, 4.769], [-7.708, 7.708, 4.769], [3.854, 3.854, 4.769], [-3.854, 3.854, 4.769], [-3.854, 7.708, 4.769], [-0.002, 5.785, 6.13], [-7.727, 9.628, 6.145], [0.016, 1.933, 6.152], [-3.853, 5.779, 6.148], [-7.711, 5.774, 6.129], [-5.791, 5.802, 7.461], [-5.784, 9.631, 7.452], [-1.933, 1.916, 7.459], [-1.916, 5.754, 7.47], [1.931, 1.936, 7.536], [-9.633, 7.668, 8.864], [-1.922, 7.706, 8.854], [1.967, 3.889, 8.886], [-1.857, 3.835, 8.917], [-5.824, 7.709, 8.91], [-3.865, 3.886, 10.278], [-3.833, 7.651, 10.284], [0.064, 0.134, 10.358], [-7.803, 8.044, 10.368], [0.134, 3.443, 10.386], [-1.854, 5.712, 10.99], [-5.84, 5.817, 10.994], [-5.656, 9.686, 11.004], [-2.058, 1.858, 11.02], [-3.826, 3.814, 13.012], [-3.866, 7.715, 13.007], [-7.737, 7.709, 13.054], [3.824, 3.834, 13.086], [-0.026, 3.854, 13.094], [-1.996, 5.769, 13.659], [-5.785, 5.791, 13.677], [-1.898, 1.946, 13.677], [-5.754, 9.641, 13.655], [-9.685, 9.54, 13.727], [-2.057, 3.984, 15.744], [-0.002, 1.901, 15.768], [-4.082, 6.084, 15.757], [-9.518, 7.548, 15.761], [-7.452, 5.425, 15.769], [-1.367, 7.212, 15.829], [-6.313, 8.139, 15.81], [-8.513, 10.415, 15.948], [0.833, 4.96, 15.964], [-11.255, 7.768, 18.599], [-8.222, 8.549, 18.511], [-1.816, 2.172, 18.563], [1.17, 3.026, 18.552], [-3.936, 4.29, 18.564], [-1.015, 5.214, 18.524], [-6.069, 6.381, 18.497], [-3.145, 7.352, 18.532], [-5.307, 9.471, 18.491], [-10.069, 8.935, 21.269], [-7.064, 9.772, 21.238], [-0.647, 3.37, 21.252], [2.36, 4.206, 21.293], [-2.813, 5.507, 21.261], [-3.632, 2.506, 21.281], [-4.946, 7.617, 21.231], [-5.796, 4.621, 21.305], [-7.926, 6.765, 21.225], [-11.156, 7.707, 23.99], [-8.279, 8.649, 23.922], [-1.766, 2.146, 23.962], [1.148, 3.102, 23.995], [-3.951, 4.324, 24.022], [-1.015, 5.174, 23.905], [-6.14, 6.505, 23.998], [-3.11, 7.303, 24.005], [-5.228, 9.41, 23.888]]}, "structure_relaxed_in_r2scan": {"lattice_angstrom": [[3.854, 3.854, 0.0], [-11.561, 7.707, 0.0], [-5.507, 1.703, 39.731]], "species": ["Zr", "Zr", "Zr", "Zr", "Zr", "Zr", "Zr", "Zr", "Zr", "P", "P", "P", "P", "P", "Zr", "Zr", "Zr", "Zr", "Zr", "Ga", "Ga", "Ga", "Ga", "Ga", "P", "P", "P", "P", "P", "Ga", "Ga", "Ga", "Ga", "Ga", "P", "P", "P", "P", "P", "Ga", "Ga", "Ga", "Ga", "Ga", "P", "P", "P", "P", "P", "Ga", "Ga", "Ga", "Ga", "Ga", "P", "P", "P", "P", "P", "Ga", "Ga", "Ga", "Ga", "Ga", "P", "P", "P", "P", "P", "Ga", "Ga", "Ga", "Ga", "Ga", "P", "P", "P", "P", "P", "Ga", "Ga", "Ga", "Ga", "Ga", "P", "P", "P", "P", "P", "Ga", "Ga", "Ga", "Ga", "Ga", "Zr", "Zr", "Zr", "Zr", "Zr", "Zr", "Zr", "Zr", "Zr", "P", "P", "P", "P", "P", "Zr", "Zr", "Zr", "Zr", "Zr", "Zr", "Zr", "Zr", "Zr", "Zr", "Zr", "Zr", "Zr", "Zr", "Zr", "Zr", "Zr", "Zr", "Zr", "Zr", "Zr", "Zr", "Zr", "Zr", "Zr", "Zr", "Zr", "Zr", "Zr", "Zr", "Zr", "Zr", "Zr", "Zr", "Zr", "Zr"], "cartesian_positions_angstrom": [[-9.725, 8.414, -13.173], [-0.306, 2.937, -13.182], [-2.574, 5.074, -13.149], [-7.355, 6.312, -13.04], [-5.362, 4.014, -13.007], [-4.605, 7.401, -13.072], [0.624, 5.859, -12.985], [-6.815, 9.42, -12.977], [2.656, 3.753, -12.977], [-5.163, 5.79, -11.094], [-5.051, 9.588, -11.02], [-1.204, 5.802, -11.046], [-8.825, 9.59, -11.025], [-1.264, 1.808, -11.022], [-2.97, 3.744, -10.232], [-2.997, 7.718, -10.212], [-6.846, 7.708, -10.151], [-10.708, 7.675, -10.194], [0.873, 3.778, -10.169], [-4.637, 5.775, -8.665], [-8.464, 5.765, -8.591], [-0.768, 5.741, -8.616], [-8.483, 9.636, -8.578], [-0.797, 1.927, -8.6], [-9.609, 7.7, -7.604], [-1.885, 7.694, -7.631], [-1.918, 3.846, -7.605], [-5.748, 7.687, -7.604], [1.94, 3.856, -7.602], [-7.657, 11.562, -6.137], [-3.797, 7.709, -6.148], [-7.661, 7.706, -6.139], [0.031, 3.856, -6.139], [-3.81, 3.856, -6.137], [0.0, 1.927, -4.769], [-7.708, 5.781, -4.769], [-7.708, 9.634, -4.769], [0.0, 5.781, -4.769], [-3.854, 5.781, -4.769], [-5.781, 9.634, -3.406], [-1.927, 5.781, -3.406], [-5.781, 5.781, -3.406], [1.927, 1.927, -3.406], [-1.927, 1.927, -3.406], [-9.634, 7.708, -2.044], [-1.927, 7.708, -2.044], [-5.781, 7.708, -2.044], [1.927, 3.854, -2.044], [-1.927, 3.854, -2.044], [-3.854, 7.708, -0.681], [0.0, 3.854, -0.681], [-3.854, 3.854, -0.681], [-7.708, 7.708, -0.681], [3.854, 3.854, -0.681], [-7.708, 5.781, 0.681], [0.0, 5.781, 0.681], [-3.854, 5.781, 0.681], [-7.708, 9.634, 0.681], [0.0, 1.927, 0.681], [-1.927, 5.781, 2.044], [-9.634, 9.634, 2.044], [-1.927, 1.927, 2.044], [-5.781, 5.781, 2.044], [-5.781, 9.634, 2.044], [-1.927, 7.708, 3.406], [1.927, 3.854, 3.406], [-1.927, 3.854, 3.406], [-5.781, 7.708, 3.406], [-9.634, 7.708, 3.406], [0.0, 3.854, 4.769], [-7.708, 7.708, 4.769], [3.854, 3.854, 4.769], [-3.854, 3.854, 4.769], [-3.854, 7.708, 4.769], [0.001, 5.788, 6.13], [-7.71, 9.629, 6.138], [0.007, 1.937, 6.147], [-3.855, 5.78, 6.137], [-7.714, 5.776, 6.132], [-5.788, 5.802, 7.471], [-5.782, 9.648, 7.487], [-1.935, 1.902, 7.488], [-1.922, 5.751, 7.473], [1.936, 1.94, 7.519], [-9.626, 7.702, 8.863], [-1.939, 7.705, 8.823], [1.969, 3.872, 8.881], [-1.872, 3.849, 8.905], [-5.828, 7.706, 8.896], [-3.891, 3.824, 10.279], [-3.835, 7.712, 10.289], [0.063, 0.142, 10.349], [-7.798, 8.012, 10.371], [0.134, 3.477, 10.382], [-1.924, 5.706, 10.972], [-5.792, 5.817, 10.986], [-5.695, 9.68, 11.025], [-2.027, 1.882, 11.049], [-3.849, 3.822, 13.022], [-3.863, 7.688, 13.033], [-7.757, 7.713, 13.071], [3.822, 3.824, 13.088], [-0.011, 3.863, 13.093], [-2.008, 5.738, 13.634], [-5.804, 5.781, 13.653], [-1.894, 1.964, 13.682], [-5.751, 9.628, 13.66], [-9.702, 9.532, 13.738], [-2.048, 3.966, 15.718], [-0.007, 1.874, 15.789], [-4.113, 6.027, 15.747], [-9.517, 7.503, 15.771], [-7.416, 5.385, 15.773], [-1.373, 7.126, 15.822], [-6.301, 8.126, 15.837], [-8.483, 10.37, 15.965], [0.889, 4.922, 15.982], [-11.262, 7.779, 18.593], [-8.245, 8.564, 18.522], [-1.848, 2.154, 18.66], [1.165, 3.014, 18.553], [-3.953, 4.287, 18.538], [-1.018, 5.182, 18.52], [-6.086, 6.401, 18.565], [-3.138, 7.336, 18.469], [-5.292, 9.467, 18.555], [-10.061, 8.943, 21.274], [-7.062, 9.781, 21.239], [-0.639, 3.38, 21.233], [2.36, 4.218, 21.328], [-2.786, 5.509, 21.207], [-3.653, 2.504, 21.29], [-4.912, 7.637, 21.214], [-5.797, 4.65, 21.266], [-7.932, 6.796, 21.237], [-11.182, 7.713, 23.976], [-8.275, 8.63, 23.953], [-1.78, 2.169, 24.0], [1.144, 3.1, 23.976], [-3.927, 4.358, 23.953], [-1.003, 5.187, 23.926], [-6.088, 6.517, 23.959], [-3.077, 7.331, 23.933], [-5.233, 9.415, 23.905]]}}, {"contact_face": "(0001)", "contact_strains_percent": [0.8, -3.0], "area_angstrom2": 44.6, "formula": "Ga23P27Zr29", "electron_barrier_eV": 0.93, "hole_barrier_eV": 1.31, "interface_energy_J_per_m2": -1.66, "rough_electron_barriers_at_the_semiconductors_upper_and_lower_faces_from_the_field_in_its_middle_eV": [0.7, 1.15], "depth_of_the_deepest_atom_whose_bonding_differs_from_the_bulks_angstrom": 5.4, "k_mesh": [6, 4, 1], "largest_force_eV_per_angstrom": 0.083, "relaxation_settled": true, "thickest_mixed_layer_angstrom": 3.4, "contact_atoms": 29, "contact_atoms_over_3.6_angstrom_from_the_semiconductors": 10, "structure_from_the_learned_potential": {"lattice_angstrom": [[3.854, 3.854, 0.0], [-7.707, 3.854, 0.0], [-1.933, 0.208, 36.318]], "species": ["Zr", "Zr", "Zr", "Zr", "Zr", "P", "P", "P", "Zr", "Zr", "Zr", "Zr", "P", "Zr", "P", "Ga", "Ga", "P", "Ga", "Ga", "Ga", "Ga", "P", "P", "P", "Ga", "Ga", "Ga", "P", "P", "P", "Ga", "Ga", "Ga", "P", "P", "P", "Ga", "Ga", "Ga", "P", "P", "P", "Ga", "Ga", "Ga", "P", "P", "P", "Ga", "Ga", "Ga", "P", "P", "P", "Zr", "Ga", "Ga", "Zr", "Zr", "Zr", "P", "P", "P", "Zr", "Zr", "Zr", "Zr", "Zr", "Zr", "Zr", "Zr", "Zr", "Zr", "Zr", "Zr", "Zr", "Zr", "Zr"], "cartesian_positions_angstrom": [[1.511, 1.504, -14.104], [-2.064, 0.611, -13.912], [-3.25, 6.381, -13.884], [-4.2, 2.706, -13.393], [-1.014, 3.405, -13.468], [-4.479, 4.993, -12.289], [-0.206, 0.987, -12.247], [0.088, 4.547, -11.326], [2.251, 3.103, -10.822], [-6.049, 3.891, -10.769], [-2.488, 4.647, -10.873], [-0.893, 2.23, -10.019], [1.298, 1.808, -8.739], [-3.994, 1.668, -8.901], [-2.837, 6.211, -8.877], [-4.21, 4.432, -8.703], [2.071, 4.013, -8.009], [-1.783, 3.472, -7.846], [-3.659, 3.832, -6.137], [-0.414, -0.001, -5.994], [0.166, 3.855, -6.247], [-2.169, 7.663, -7.12], [-3.854, 5.781, -4.769], [0.0, 1.927, -4.769], [-3.854, 1.927, -4.769], [-1.927, 1.927, -3.406], [-1.927, 5.781, -3.406], [1.927, 1.927, -3.406], [-1.927, 3.854, -2.044], [-5.781, 3.854, -2.044], [1.927, 3.854, -2.044], [0.0, 0.0, -0.681], [0.0, 3.854, -0.681], [-3.854, 3.854, -0.681], [0.0, 1.927, 0.681], [-3.854, 1.927, 0.681], [-3.854, 5.781, 0.681], [-1.927, 5.781, 2.044], [1.927, 1.927, 2.044], [-1.927, 1.927, 2.044], [-5.781, 3.854, 3.406], [1.927, 3.854, 3.406], [-1.927, 3.854, 3.406], [0.0, 3.854, 4.769], [-3.854, 3.854, 4.769], [0.0, 0.0, 4.769], [-3.832, 1.924, 6.145], [-3.882, 5.787, 6.136], [0.016, 1.92, 6.139], [-1.973, 5.71, 7.458], [-1.854, 1.964, 7.509], [1.92, 1.988, 7.531], [-5.65, 3.828, 8.819], [1.696, 3.908, 8.963], [-1.868, 3.849, 9.053], [-3.864, 1.978, 9.797], [-3.849, 7.383, 9.718], [-3.871, 5.02, 10.174], [2.066, 3.69, 11.744], [-1.913, 3.715, 11.813], [-5.784, 3.631, 11.849], [0.079, 5.53, 12.392], [-0.075, 1.778, 12.496], [-3.721, 5.682, 12.721], [-2.197, 2.195, 14.542], [-1.629, 5.427, 14.564], [3.84, 3.817, 14.554], [0.641, 3.232, 14.567], [-4.568, 4.482, 14.819], [-4.125, 2.78, 17.336], [-1.079, 3.666, 17.202], [-6.426, 5.215, 17.147], [-3.326, 5.933, 17.254], [2.093, 4.432, 17.163], [-1.763, 5.29, 19.994], [-2.368, 2.223, 19.841], [-7.694, 3.783, 19.736], [-4.718, 4.445, 20.13], [0.805, 3.059, 19.698]]}, "structure_relaxed_in_r2scan": {"lattice_angstrom": [[3.854, 3.854, 0.0], [-7.707, 3.854, 0.0], [-1.966, 0.163, 36.239]], "species": ["Zr", "Zr", "Zr", "Zr", "Zr", "P", "P", "P", "Zr", "Zr", "Zr", "Zr", "P", "Zr", "P", "Ga", "Ga", "P", "Ga", "Ga", "Ga", "Ga", "P", "P", "P", "Ga", "Ga", "Ga", "P", "P", "P", "Ga", "Ga", "Ga", "P", "P", "P", "Ga", "Ga", "Ga", "P", "P", "P", "Ga", "Ga", "Ga", "P", "P", "P", "Ga", "Ga", "Ga", "P", "P", "P", "Zr", "Ga", "Ga", "Zr", "Zr", "Zr", "P", "P", "P", "Zr", "Zr", "Zr", "Zr", "Zr", "Zr", "Zr", "Zr", "Zr", "Zr", "Zr", "Zr", "Zr", "Zr", "Zr"], "cartesian_positions_angstrom": [[1.532, 1.536, -14.122], [-2.035, 0.62, -13.878], [-3.23, 6.398, -13.83], [-4.211, 2.656, -13.295], [-0.996, 3.405, -13.445], [-4.509, 4.968, -12.26], [-0.171, 0.951, -12.251], [0.127, 4.533, -11.313], [2.247, 3.079, -10.837], [-6.079, 3.876, -10.695], [-2.456, 4.645, -10.908], [-0.981, 2.183, -10.096], [1.233, 1.841, -8.749], [-3.958, 1.641, -8.89], [-2.697, 6.105, -8.78], [-4.199, 4.447, -8.715], [2.088, 3.997, -7.983], [-1.776, 3.336, -7.885], [-3.683, 3.831, -6.165], [-0.389, -0.002, -5.998], [0.126, 3.85, -6.266], [-2.179, 7.739, -7.157], [-3.854, 5.781, -4.769], [0.0, 1.927, -4.769], [-3.854, 1.927, -4.769], [-1.927, 1.927, -3.406], [-1.927, 5.781, -3.406], [1.927, 1.927, -3.406], [-1.927, 3.854, -2.044], [-5.781, 3.854, -2.044], [1.927, 3.854, -2.044], [0.0, 0.0, -0.681], [0.0, 3.854, -0.681], [-3.854, 3.854, -0.681], [0.0, 1.927, 0.681], [-3.854, 1.927, 0.681], [-3.854, 5.781, 0.681], [-1.927, 5.781, 2.044], [1.927, 1.927, 2.044], [-1.927, 1.927, 2.044], [-5.781, 3.854, 3.406], [1.927, 3.854, 3.406], [-1.927, 3.854, 3.406], [0.0, 3.854, 4.769], [-3.854, 3.854, 4.769], [0.0, 0.0, 4.769], [-3.852, 1.926, 6.16], [-3.884, 5.79, 6.129], [0.016, 1.924, 6.131], [-1.996, 5.697, 7.493], [-1.866, 1.974, 7.503], [1.916, 2.0, 7.531], [-5.622, 3.858, 8.845], [1.745, 3.929, 8.942], [-1.872, 3.827, 9.092], [-3.877, 1.96, 9.771], [-3.82, 7.439, 9.75], [-3.831, 5.061, 10.191], [2.078, 3.639, 11.761], [-1.922, 3.67, 11.803], [-5.718, 3.61, 11.832], [0.072, 5.48, 12.394], [-0.073, 1.719, 12.48], [-3.725, 5.64, 12.714], [-2.231, 2.149, 14.524], [-1.609, 5.417, 14.577], [3.827, 3.788, 14.564], [0.618, 3.179, 14.554], [-4.583, 4.512, 14.854], [-4.114, 2.812, 17.373], [-1.067, 3.718, 17.2], [-6.422, 5.277, 17.155], [-3.27, 5.963, 17.287], [2.094, 4.476, 17.128], [-1.776, 5.29, 19.982], [-2.374, 2.238, 19.797], [-7.74, 3.792, 19.684], [-4.755, 4.421, 20.094], [0.802, 3.059, 19.672]]}}], "notes_on_the_results": {"notes": ["in cells 1 and 2 the two interfaces together are rich in the semiconductor's anions, as the search could choose among a face's endings and add atoms; a real contact with fewer to draw on could have another barrier", "in all of its cells the two crystals have mixed, so the interface isn't abrupt: the barrier there is that of the mixed layer found, and not of the contact's own crystal and face, and the interface energy includes the heat of that reaction, as far as this thin cell and short search let it go", "the search could add or remove atoms at the chemical potentials given, as if from a reservoir, and the interface energy includes what that gained; had the two crystals been their only source, with pure elements left over, the same cells would give −1.51 J/m², or less if those elements reacted in turn"]}, "run_times": ["structure search with the learned potential PET-MAD, 2 runs (79 to 144 atoms): 291 to 437 s each on 16 vCPUs (Intel Xeon).", "r²SCAN relaxation in our DFT code, 2 runs (79 to 144 atoms): 219 to 245 s each on 16 vCPUs (Intel Xeon).", "r²SCAN single point in our DFT code (144 atoms): 1,231 s on 16 vCPUs (Intel Xeon).", "r²SCAN single point in our DFT code (79 atoms): 123 s on 16 vCPUs (Intel Xeon)."]}